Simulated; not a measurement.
{"material": "SrTiO₃/LaAl₀.₅In₀.₅O₃ on BiGa₀.₇₅Sc₀.₂₅O₃(001)", "family": "junctions of perovskite oxides", "design": {"substrate": "BiGa0.75Sc0.25O3", "face": "001", "first": "SrTiO3", "second": "LaAl0.5In0.5O3"}, "junction": "SrTiO₃/LaAl₀.₅In₀.₅O₃ on BiGa₀.₇₅Sc₀.₂₅O₃(001)", "structure": "perovskite", "substrate": "BiGa₀.₇₅Sc₀.₂₅O₃", "face": "(001)", "method": {"program": "dft", "version": "0.2.0 for most permittivities and relaxations of superlattices", "settings": "PAW at 520 eV. Each layer is relaxed in r²SCAN as a strained bulk crystal. Its band edges are those of a dielectric-dependent hybrid, which is PBE0 with its share of exact exchange set once to the inverse of the layer's electronic permittivity in r²SCAN. r²SCAN adds the shifts from a finer k-mesh and from spin–orbit coupling. The potentials at the atoms of an r²SCAN superlattice line up the two layers, whose middles are held while the interfaces relax, and the barriers are the mean of its two interfaces'."}, "check_against_measurements": {"summary": "The barrier for holes was compared with five measured junctions (Schafranek et al., 2011; Treske et al., 2015; Baniecki et al., 2017; Kim et al., 2019; Hoffmann et al., 2026), which are too few for a verdict. Two of the five are photoemission values that their authors think 0.3 and 0.4 eV too small, and two more junctions were left out since laboratories disagree. Its mean error was 0.58 eV in a value, more than the measured values' mean size of 0.34 eV, and 0.43 eV in a change between two junctions, which beats predicting no change (0.73 eV) only through one of the five. Two barriers calculated as 1.1 eV were measured as 0.16 and 0.30 eV, and one calculated as −0.54 eV as 0.15 eV. HSE06, which hadn't been chosen beforehand, did better on the same five, with 0.37 eV in a value and 0.16 eV in a change. The barrier for electrons did worse than predicting no change, with a mean error of 1.2 eV on six junctions, whose values were derived from valence offsets and gaps, or from tunnelling fits that their authors call underestimates (Kim et al., 2017 and 2019; Cho et al., 2021). Alloys and the gaps are unchecked.", "properties": {"barrier for holes": {"bar": "missed, with too few cases, an error in a change of 0.43 eV, against a bar of 0.35 and 0.73 for predicting no change, and an error in a value of 0.58 eV, against a bar of 0.17", "least_change_taken_as_resolved": "0.75 eV"}}, "failed": {"barrier for electrons": "an error in a change of 0.83 eV, against a bar of 0.13 and 0.27 for predicting no change"}}, "warnings": "An alloy is one small ordered cell, the interfaces are undoped, and the atoms don't vibrate. Whether a layer could be grown, or would relax its strain, separate or take another structure, is untested. Each bulk layer keeps a centre of inversion, so a ferroelectric is calculated unpolarised. The superlattice's free planes can polarise. In five junctions with a titanate, barring their moves in the plane changed the r²SCAN line-up by up to 0.05 eV. Relaxed in the DFT code's r²SCAN, eleven alloys' lattice constants lay from 0.1% below to 0.8% above the interpolated ones, so an alloy's strains can be out by that much. Two B cations in equal amounts are in rock-salt order, whose gap may be far from a random alloy's. The layers share an AO plane at one interface and a BO₂ plane at the other, and the barriers are the mean of the two. Those planes leave no charge even where the cations' valences differ, so any electron gas is left out.", "definitions": "The barrier for electrons is the second layer's conduction edge less the first's, and that for holes is the first's valence edge less the second's. Of the four methods, the last is the result, and the only one that the check against measurements speaks of. The substrate only sets the lattice in the plane. Strain is positive under tension, against a lattice that in an alloy is interpolated linearly between calculated ones.", "barriers_from_the_first_layer_into_the_second_eV": {"r²SCAN": {"electrons": 2.594, "holes": 0.006}, "HSE06": {"electrons": 2.433, "holes": 0.065}, "dielectric-dependent hybrid": {"electrons": 2.6, "holes": 0.352}, "that hybrid with spin–orbit coupling": {"electrons": 2.612, "holes": 0.349}}, "calculated_alignment": "straddling (type I)", "layers": [{"material": "SrTiO₃", "is_an_ordered_model_of_an_alloy": false, "strains_along_the_cell_vectors_in_the_plane_percent": [0.25, 0.25], "principal_strains_in_the_plane_percent": [0.25, 0.25], "strain_along_the_growth_percent": -0.23, "mean_bonds_A": {"Ti–O": 1.958}, "mean_B_O_B_angles_degrees": {"in the plane": 174.8, "across the plane": 172.6}, "electronic_permittivity_r2scan": 5.65, "share_of_exact_exchange": 0.177, "orbitals_of_the_edges_r2scan": {"valence": {"O 2p": 0.995, "Ti 3d": 0.005}, "conduction": {"O 2p": 0.006, "Ti 3d": 0.994}}, "gap_eV": {"r²SCAN": 2.301, "HSE06": 3.377, "dielectric-dependent hybrid": 3.452, "that hybrid with spin–orbit coupling": 3.441}, "structure_before_relaxing_A": {"symbols": ["O", "O", "O", "O", "O", "O", "O", "O", "O", "O", "O", "O", "Ti", "Ti", "Ti", "Ti", "Sr", "Sr", "Sr", "Sr"], "cell": [[5.538, 0.0, 0.0], [0.0, 5.538, 0.0], [0.0, 0.0, 7.800145]], "positions": [[1.24605, 1.52295, -0.195007], [4.01505, 1.24605, 0.195007], [1.52295, 4.29195, -0.195007], [4.29195, 4.01505, 0.195007], [0.276896, 0.0, 1.950036], [2.492104, 2.769, 1.950036], [1.24605, 1.52295, 4.095079], [4.01505, 1.24605, 3.705066], [1.52295, 4.29195, 4.095079], [4.29195, 4.01505, 3.705066], [-0.276896, 0.0, 5.850109], [3.045896, 2.769, 5.850109], [0.0, 0.0, 0.0], [2.769, 2.769, 0.0], [0.0, 0.0, 3.900072], [2.769, 2.769, 3.900072], [2.769, 0.0, 1.950036], [0.0, 2.769, 1.950036], [2.769, 0.0, 5.850109], [0.0, 2.769, 5.850109]]}, "structure_after_relaxing_A": {"symbols": ["O", "O", "O", "O", "O", "O", "O", "O", "O", "O", "O", "O", "Ti", "Ti", "Ti", "Ti", "Sr", "Sr", "Sr", "Sr"], "cell": [[5.538, 0.0, 0.0], [0.0, 5.538, 0.0], [0.0, 0.0, 7.794399]], "positions": [[1.383568, 1.385461, 7.70518], [4.152568, 1.383539, 0.089219], [1.385432, 4.154461, 7.70518], [4.154432, 4.152539, 0.089219], [0.126317, 0.000328, 1.9486], [2.642683, 2.769328, 1.9486], [1.383568, 1.385461, 3.986418], [4.152568, 1.383539, 3.807981], [1.385432, 4.154461, 3.986418], [4.154432, 4.152539, 3.807981], [5.411683, -0.000328, 5.845799], [2.895317, 2.768672, 5.845799], [0.0, 0.0, 0.0], [2.769, 2.769, 0.0], [0.0, 0.0, 3.8972], [2.769, 2.769, 3.8972], [2.770928, -0.000257, 1.9486], [-0.001928, 2.768743, 1.9486], [2.767072, 0.000257, 5.845799], [0.001928, 2.769257, 5.845799]]}}, {"material": "LaAl₀.₅In₀.₅O₃", "is_an_ordered_model_of_an_alloy": true, "strains_along_the_cell_vectors_in_the_plane_percent": [-1.12, -1.12], "principal_strains_in_the_plane_percent": [-1.12, -1.12], "strain_along_the_growth_percent": 1.47, "mean_bonds_A": {"In–O": 2.14, "Al–O": 1.915}, "mean_B_O_B_angles_degrees": {"in the plane": 153.6, "across the plane": 154.3}, "electronic_permittivity_r2scan": 4.38, "share_of_exact_exchange": 0.228, "orbitals_of_the_edges_r2scan": {"valence": {"O 2p": 0.944, "In 4d": 0.014, "La 5p": 0.026, "La 5d": 0.009}, "conduction": {"O 2s": 0.236, "O 2p": 0.133, "In 5s": 0.237, "Al 3s": 0.061, "La 5s": 0.022, "La 6s": 0.174, "La 5d": 0.028, "La 4f": 0.107}}, "gap_eV": {"r²SCAN": 4.9, "HSE06": 5.876, "dielectric-dependent hybrid": 6.403, "that hybrid with spin–orbit coupling": 6.403}, "structure_before_relaxing_A": {"symbols": ["O", "O", "O", "O", "O", "O", "O", "O", "O", "O", "O", "O", "In", "Al", "Al", "In", "La", "La", "La", "La"], "cell": [[5.538, 0.0, 0.0], [0.0, 5.538, 0.0], [0.0, 0.0, 7.974943]], "positions": [[1.24605, 1.52295, -0.199374], [4.01505, 1.24605, 0.199374], [1.52295, 4.29195, -0.199374], [4.29195, 4.01505, 0.199374], [0.2769, 0.0, 1.993736], [2.4921, 2.769, 1.993736], [1.24605, 1.52295, 4.186845], [4.01505, 1.24605, 3.788098], [1.52295, 4.29195, 4.186845], [4.29195, 4.01505, 3.788098], [-0.2769, 0.0, 5.981207], [3.0459, 2.769, 5.981207], [0.0, 0.0, 0.0], [2.769, 2.769, 0.0], [0.0, 0.0, 3.987471], [2.769, 2.769, 3.987471], [2.769, 0.0, 1.993736], [0.0, 2.769, 1.993736], [2.769, 0.0, 5.981207], [0.0, 2.769, 5.981207]]}, "structure_after_relaxing_A": {"symbols": ["O", "O", "O", "O", "O", "O", "O", "O", "O", "O", "O", "O", "In", "Al", "Al", "In", "La", "La", "La", "La"], "cell": [[5.538, 0.0, 0.0], [0.0, 5.538, 0.0], [-0.089058, 0.0, 8.03726]], "positions": [[1.185497, 1.661558, 7.686256], [3.856975, 1.251835, 0.361298], [1.591968, 4.286165, 7.675962], [4.263446, 3.876442, 0.351004], [0.423804, 0.09371, 2.1262], [2.300667, 2.86271, 1.89243], [1.043446, 1.517165, 4.379928], [3.999026, 1.107442, 3.667626], [1.449917, 4.430558, 4.369634], [4.405497, 4.020835, 3.657332], [5.025138, -0.09371, 5.91106], [3.148275, 2.67529, 6.14483], [-0.0, 0.0, -0.0], [2.769, 2.769, -0.0], [-0.044529, 0.0, 4.01863], [2.724471, 2.769, 4.01863], [2.796567, -0.170312, 1.999953], [-0.072096, 2.598688, 2.018677], [2.652376, 0.170312, 6.037307], [-0.016962, 2.939312, 6.018583]]}}], "superlattice": {"thicknesses_A": {"LaAl₀.₅In₀.₅O₃": 22.1, "SrTiO₃": 25.3}, "atoms_held": [1, 3, 6, 8, 11, 14, 17, 20, 23, 26, 29, 31, 34, 36, 39, 42, 45, 48, 51, 53, 56, 59, 63, 66, 70, 73, 76, 79, 82, 85, 89, 92, 95, 98, 102, 105, 108, 111, 115, 118], "structure_before_relaxing_A": {"symbols": ["O", "O", "O", "O", "O", "O", "O", "O", "O", "O", "O", "O", "O", "O", "O", "O", "O", "O", "O", "O", "O", "O", "O", "O", "O", "O", "O", "O", "O", "O", "O", "O", "O", "In", "In", "In", "Al", "Al", "Al", "Al", "Al", "In", "In", "In", "La", "La", "La", "La", "La", "La", "La", "La", "La", "La", "La", "O", "O", "O", "O", "O", "O", "O", "O", "O", "O", "O", "O", "O", "O", "O", "O", "O", "O", "O", "O", "O", "O", "O", "O", "O", "O", "O", "O", "O", "O", "O", "O", "O", "O", "O", "O", "O", "O", "O", "Ti", "Ti", "Ti", "Ti", "Ti", "Ti", "Ti", "Ti", "Ti", "Ti", "Ti", "Ti", "Ti", "Sr", "Sr", "Sr", "Sr", "Sr", "Sr", "Sr", "Sr", "Sr", "Sr", "Sr", "Sr", "Sr"], "cell": [[5.538, 0.0, 0.0], [0.0, 5.538, 0.0], [-0.24491, 0.0, 47.434262]], "positions": [[1.029645, 1.661558, 47.083258], [1.185497, 1.661558, 7.686256], [1.096439, 1.661558, 15.723516], [3.767917, 1.251835, 8.398558], [3.678859, 1.251835, 16.435818], [1.436116, 4.286165, 47.072964], [1.591968, 4.286165, 7.675962], [1.50291, 4.286165, 15.713222], [4.174388, 3.876442, 8.388264], [4.08533, 3.876442, 16.425524], [0.423804, 0.09371, 2.1262], [0.334746, 0.09371, 10.16346], [0.245688, 0.09371, 18.20072], [2.300667, 2.86271, 1.89243], [2.211609, 2.86271, 9.92969], [2.122551, 2.86271, 17.96695], [1.043446, 1.517165, 4.379928], [0.954388, 1.517165, 12.417188], [0.86533, 1.517165, 20.454448], [3.999026, 1.107442, 3.667626], [3.909968, 1.107442, 11.704886], [3.82091, 1.107442, 19.742146], [1.449917, 4.430558, 4.369634], [1.360859, 4.430558, 12.406894], [1.271801, 4.430558, 20.444154], [4.405497, 4.020835, 3.657332], [4.316439, 4.020835, 11.694592], [4.227381, 4.020835, 19.731852], [5.025138, 5.44429, 5.91106], [4.93608, 5.44429, 13.94832], [3.148275, 2.67529, 6.14483], [3.059217, 2.67529, 14.18209], [2.970159, 2.67529, 22.21935], [-0.0, 0.0, 0.0], [5.448942, 0.0, 8.03726], [5.359884, 0.0, 16.07452], [2.679942, 2.769, 8.03726], [2.590884, 2.769, 16.07452], [5.493471, 0.0, 4.01863], [5.404413, 0.0, 12.05589], [5.315355, 0.0, 20.09315], [2.724471, 2.769, 4.01863], [2.635413, 2.769, 12.05589], [2.546355, 2.769, 20.09315], [2.796567, 5.367688, 1.999953], [2.707509, 5.367688, 10.037213], [2.618451, 5.367688, 18.074473], [5.465904, 2.598688, 2.018677], [5.376846, 2.598688, 10.055937], [5.287788, 2.598688, 18.093197], [2.652376, 0.170312, 6.037307], [2.563318, 0.170312, 14.074567], [-0.016962, 2.939312, 6.018583], [5.43198, 2.939312, 14.055843], [5.342922, 2.939312, 22.093103], [1.138659, 1.385461, 23.961846], [1.138658, 1.385461, 31.756245], [1.138658, 1.385461, 39.550644], [3.907658, 1.383539, 24.140284], [3.907658, 1.383539, 31.934683], [3.907658, 1.383539, 39.729082], [4.152568, 1.383539, 0.089219], [1.140523, 4.154461, 23.961846], [1.140522, 4.154461, 31.756245], [1.140522, 4.154461, 39.550644], [3.909523, 4.152539, 24.140284], [3.909523, 4.152539, 31.934683], [3.909523, 4.152539, 39.729082], [4.154432, 4.152539, 0.089219], [-0.118592, 0.000328, 25.999665], [-0.118592, 0.000328, 33.794064], [-0.118592, 0.000328, 41.588463], [2.397773, 2.769328, 25.999665], [2.397774, 2.769328, 33.794064], [2.397774, 2.769328, 41.588463], [1.138658, 1.385461, 28.037483], [1.138658, 1.385461, 35.831882], [1.138658, 1.385461, 43.626281], [3.907658, 1.383539, 27.859046], [3.907658, 1.383539, 35.653445], [3.907658, 1.383539, 43.447844], [1.140523, 4.154461, 28.037483], [1.140522, 4.154461, 35.831882], [1.140523, 4.154461, 43.626281], [3.909523, 4.152539, 27.859046], [3.909523, 4.152539, 35.653445], [3.909522, 4.152539, 43.447844], [5.166774, 5.537672, 22.102465], [5.166774, 5.537672, 29.896864], [5.166774, 5.537672, 37.691263], [5.166774, 5.537672, 45.485662], [2.650408, 2.768672, 29.896864], [2.650408, 2.768672, 37.691263], [2.650408, 2.768672, 45.485662], [5.293091, 0.0, 24.051065], [5.293091, 0.0, 31.845464], [5.293091, 0.0, 39.639863], [2.524091, 2.769, 24.051065], [2.524091, 2.769, 31.845464], [2.52409, 2.769, 39.639863], [2.769, 2.769, -0.0], [5.29309, 0.0, 27.948265], [5.293091, 0.0, 35.742664], [5.293091, 0.0, 43.537063], [2.524091, 2.769, 27.948265], [2.524091, 2.769, 35.742664], [2.524091, 2.769, 43.537063], [2.526019, 5.537743, 25.999665], [2.526019, 5.537743, 33.794064], [2.526018, 5.537743, 41.588463], [5.291162, 2.768743, 25.999665], [5.291162, 2.768743, 33.794064], [5.291162, 2.768743, 41.588463], [2.522162, 0.000257, 22.102465], [2.522162, 0.000257, 29.896864], [2.522163, 0.000257, 37.691263], [2.522163, 0.000257, 45.485662], [5.295019, 2.769257, 29.896864], [5.295019, 2.769257, 37.691263], [5.295018, 2.769257, 45.485662]]}, "structure_after_relaxing_A": {"symbols": ["O", "O", "O", "O", "O", "O", "O", "O", "O", "O", "O", "O", "O", "O", "O", "O", "O", "O", "O", "O", "O", "O", "O", "O", "O", "O", "O", "O", "O", "O", "O", "O", "O", "In", "In", "In", "Al", "Al", "Al", "Al", "Al", "In", "In", "In", "La", "La", "La", "La", "La", "La", "La", "La", "La", "La", "La", "O", "O", "O", "O", "O", "O", "O", "O", "O", "O", "O", "O", "O", "O", "O", "O", "O", "O", "O", "O", "O", "O", "O", "O", "O", "O", "O", "O", "O", "O", "O", "O", "O", "O", "O", "O", "O", "O", "O", "Ti", "Ti", "Ti", "Ti", "Ti", "Ti", "Ti", "Ti", "Ti", "Ti", "Ti", "Ti", "Ti", "Sr", "Sr", "Sr", "Sr", "Sr", "Sr", "Sr", "Sr", "Sr", "Sr", "Sr", "Sr", "Sr"], "cell": [[5.538, 0.0, 0.0], [0.0, 5.538, 0.0], [-0.24491, 0.0, 47.434262]], "positions": [[0.909676, 1.728356, 47.26335], [1.185497, 1.661558, 7.686256], [1.089212, 1.663552, 15.719598], [3.767917, 1.251835, 8.398558], [3.667767, 1.241496, 16.440194], [1.516949, 4.394419, 47.266785], [1.591968, 4.286165, 7.675962], [1.504567, 4.288725, 15.713772], [4.174388, 3.876442, 8.388264], [4.085564, 3.869428, 16.433893], [0.408254, 0.087695, 2.173878], [0.334746, 0.09371, 10.16346], [0.223859, 0.08239, 18.191177], [2.329637, 2.847149, 1.975779], [2.211609, 2.86271, 9.92969], [2.126309, 2.852081, 17.953694], [1.05042, 1.510262, 4.408685], [0.954388, 1.517165, 12.417188], [0.82344, 1.52693, 20.405853], [4.003838, 1.109583, 3.708866], [3.909968, 1.107442, 11.704886], [3.818573, 1.088045, 19.778625], [1.450799, 4.426279, 4.395762], [1.360859, 4.430558, 12.406894], [1.222705, 4.377438, 20.388881], [4.403466, 4.019478, 3.695881], [4.316439, 4.020835, 11.694592], [4.212703, 4.011401, 19.808709], [5.025784, 5.441549, 5.92843], [4.93608, 5.44429, 13.94832], [3.153008, 2.675639, 6.172355], [3.059217, 2.67529, 14.18209], [2.88704, 2.742302, 22.179905], [0.002638, -0.026682, 0.03511], [5.448942, 0.0, 8.03726], [5.354021, -0.000665, 16.072633], [2.679942, 2.769, 8.03726], [2.589747, 2.7653, 16.073172], [5.49123, -0.005879, 4.050829], [5.404413, 0.0, 12.05589], [5.33293, -0.009883, 20.08515], [2.733594, 2.766547, 4.075894], [2.635413, 2.769, 12.05589], [2.519394, 2.740572, 20.066776], [2.78367, 5.357475, 2.049294], [2.707509, 5.367688, 10.037213], [2.608969, 5.360149, 18.089883], [5.473856, 2.573925, 2.064343], [5.376846, 2.598688, 10.055937], [5.284081, 2.600957, 18.111985], [2.656461, 0.167893, 6.056147], [2.563318, 0.170312, 14.074567], [-0.016015, 2.938164, 6.035932], [5.43198, 2.939312, 14.055843], [5.33003, 2.924898, 22.039882], [1.04776, 1.464381, 23.839219], [1.138658, 1.385461, 31.756245], [1.165839, 1.339947, 39.520324], [3.854548, 1.322101, 24.23325], [3.907658, 1.383539, 31.934683], [3.935837, 1.396965, 39.728372], [3.836312, 1.200145, 0.363347], [1.178943, 4.184089, 23.853914], [1.140522, 4.154461, 31.756245], [1.111447, 4.107158, 39.51696], [3.962732, 4.096094, 24.239055], [3.909523, 4.152539, 31.934683], [3.8748, 4.163779, 39.72623], [4.329659, 3.8292, 0.367074], [-0.034579, 0.00475, 25.998041], [-0.118592, 0.000328, 33.794064], [-0.078399, -0.027344, 41.552787], [2.334231, 2.759353, 25.998665], [2.397774, 2.769328, 33.794064], [2.34988, 2.749788, 41.56248], [1.180096, 1.362139, 28.069306], [1.138658, 1.385461, 35.831882], [1.124605, 1.39183, 43.624077], [3.946429, 1.402971, 27.833054], [3.907658, 1.383539, 35.653445], [3.903398, 1.378677, 43.342118], [1.139239, 4.128975, 28.064223], [1.140522, 4.154461, 35.831882], [1.162496, 4.151668, 43.625262], [3.904458, 4.170253, 27.828352], [3.909523, 4.152539, 35.653445], [3.90208, 4.132425, 43.344187], [5.004718, 5.474454, 22.105042], [5.15985, 5.536854, 29.895199], [5.166774, 5.537672, 37.691263], [5.040574, 5.491323, 45.371281], [2.674708, 2.770732, 29.896297], [2.650408, 2.768672, 37.691263], [2.764644, 2.721753, 45.47301], [5.254615, 0.09222, 24.001954], [5.293091, 0.0, 31.845464], [5.298707, 0.056863, 39.630995], [2.546677, 2.85345, 24.067438], [2.524091, 2.769, 31.845464], [2.519326, 2.825809, 39.623515], [2.709955, 2.759886, -0.035199], [5.276459, 0.023674, 27.927442], [5.293091, 0.0, 35.742664], [5.280344, 0.087017, 43.504726], [2.493384, 2.789695, 27.960627], [2.524091, 2.769, 35.742664], [2.53219, 2.851793, 43.485947], [2.521357, 5.564303, 26.033001], [2.526019, 5.537743, 33.794064], [2.520324, 5.591084, 41.546229], [5.29079, 2.795401, 26.024503], [5.291162, 2.768743, 33.794064], [5.292805, 2.823166, 41.545069], [2.489558, 0.108085, 22.072667], [2.520085, 0.002848, 29.907937], [2.522163, 0.000257, 37.691263], [2.514814, 0.088167, 45.381399], [5.287209, 2.772992, 29.903112], [5.295019, 2.769257, 37.691263], [5.290988, 2.8536, 45.379859]]}}, "run_times": ["r²SCAN relaxation of a strained layer in the DFT code, 4 runs (20 atoms): 34 to 92 s each on 16 vCPUs (Intel Xeon).", "r²SCAN bands and permittivity of a strained layer in the DFT code, 2 runs (20 atoms): 61 to 69 s each on 16 vCPUs (AMD EPYC).", "r²SCAN, HSE06, dielectric-dependent hybrid and spin–orbit levels of a strained layer in the DFT code, 2 runs (20 atoms): 122 to 161 s each on 16 vCPUs (Intel Xeon).", "r²SCAN relaxation of the superlattice (120 atoms): 302 s on 16 vCPUs (Intel Xeon)."]}